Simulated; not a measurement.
{"formula": "Pd14SnTe", "space_group": "P4/mmm", "property": "orbital make-up of the electronic states", "method": {"name": "r²SCAN, with Löwdin's projections of the states", "program": "our DFT code", "known_error": "In our tests on 61 crystals, our DFT code and VASP agreed within 0.05 eV on a centre and 1 point on a share nine times in ten, but another choice of orbitals often changes a share by 10 to 60% of itself, and typically moves a centre by 0.1 eV, or by 0.3 for an early metal's d and 0.7 for a metal's p."}, "notes": ["Our DFT code projects the states on free atoms' orbitals, made orthogonal by Löwdin's method, and our own script averages over energy, so counts and shares are approximate.", "A shell's centre is the mean energy of the middle 80% of its filled states, over all its element's atoms, and its marks are the means around their 10% and 90% points. Its count includes its share of the bonds, so a formally empty shell has one too.", "Energies are from the Fermi level, and states are counted down to −12 eV, or −17 for Sn 5s, Sn 5p, Te 5s and Te 5p. A shell may have gaps between its marks, so its centre is a mean and needn't be a level. Weight in a distant band can pull a mark far out, and the centre too.", "Densities of states are of both spins, and are converged to about 5%, except beside narrow peaks and in dips. Those at the Fermi level are averaged over about 0.1 eV, so beside a steep edge they take in its tail.", "The rest of the states lies in shells that aren't named, such as most elements' outer s, or in no orbital, as between the atoms. Most metals' empty p shells aren't projected on, so their neighbours' counts and shares take in part of that weight.", "These states are calculated without spin–orbit coupling, which would split Sn 5p and Te 5p."], "structure": {"cell": {"a": 5.739, "c": 7.569}, "sites": [["Pd", "1a", 0, 0, 0], ["Pd", "1c", 0.5, 0.5, 0], ["Pd", "2e", 0, 0.5, 0.5], ["Pd", "2f", 0, 0.5, 0], ["Pd", "8r", 0.2495, 0.2495, 0.2489], ["Sn", "1b", 0, 0, 0.5], ["Te", "1d", 0.5, 0.5, 0.5]], "relaxed_in": "r²SCAN", "starting_structure": "a calculated one from the Alexandria database"}, "values": {"filled_shells": {"Pd 4d": {"electrons_per_atom": 9.3, "centre_eV": -2.54, "lower_mark_eV": -4.5, "upper_mark_eV": -0.6}, "Sn 5s": {"electrons_per_atom": 1.3, "centre_eV": -8.3, "lower_mark_eV": -9.2, "upper_mark_eV": -2.2}, "Sn 5p": {"electrons_per_atom": 2.4, "centre_eV": -4.26, "lower_mark_eV": -6.0, "upper_mark_eV": -1.4}, "Te 5s": {"electrons_per_atom": 1.7, "centre_eV": -12.62, "lower_mark_eV": -13.5, "upper_mark_eV": -3.5}, "Te 5p": {"electrons_per_atom": 3.7, "centre_eV": -5.63, "lower_mark_eV": -6.8, "upper_mark_eV": -1.6}}, "states_at_the_fermi_level_per_eV_per_atom": 0.76, "mean_states_per_eV_per_atom_in_ranges_from_the_fermi_level": {"−1.5 to 0 eV": 1.57, "−0.3 to 0 eV": 1.22, "0 to 0.3 eV": 0.65, "0 to 1.5 eV": 0.39}, "shares_at_the_fermi_level_percent": {"Pd 4d": 85, "Te 5p": 3, "Sn 5p": 2, "Te 5s": 1, "Sn 5s": 1, "the rest": 8}, "states_at_the_fermi_level_per_eV_per_atom_of_its_element": {"Pd 4d": 0.75, "Sn 5s": 0.097, "Sn 5p": 0.23, "Te 5s": 0.1, "Te 5p": 0.4}}, "ground_state": {"method": "r²SCAN", "program": "our DFT code", "energy_above_hull_meV_per_atom": 30, "magnetic_order": "none"}, "notes_on_the_results": {"notes": ["Within 1.5 eV of the Fermi level the density of states, per eV and atom and averaged over about 0.1 eV, is highest (2.06) at the lower end of that range. Within 1.5 eV of the Fermi level it is lowest (0.24) at +1.00 eV."]}, "run_times": {"this_property": ["Our DFT code, r²SCAN single point with density of states (16 atoms, 180 k-points, 1,296-point k-mesh for the density of states): 63 s on 16 vCPUs (Intel Xeon)."]}}